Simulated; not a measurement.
{"material": "amorphous SiO₂/largely crystalline HfO₂ with an oxide layer of 75% Na and 25% Tb", "family": "dipole layers between amorphous silica and largely crystalline hafnia", "design": {"dopant": "Na", "codopant": "Tb", "share": 25}, "added_cations_1e14_per_cm2": {"Na": 5.44, "Tb": 1.81}, "method": "Learned potentials made this structure. NEP89 quenched the two films, and PET-MAD relaxed them, and then, with every mass set to 25 u, melted the middle of the stack at 5000 K, held it at 3200 K for 4.5 ps, cooled it to 1400 K in 9 ps and then to 100 K, and relaxed it. r²SCAN in our DFT code at 500 eV (PAW, Γ point, dipole correction) then relaxed it for up to 12 steps, towards 0.12 eV/Å. Atoms tagged 0 stayed where the potentials put them, and those tagged 2 moved as one body. The undoped stacks' and crystalline oxides' values were calculated beforehand in our DFT code, with the same PAW files. A threshold shift is the vacuum step of a blank, which is the same stack with a layer of HfO₂, less this stack's. The learned potential is poor for open 4f shells, so it melted Y in place of Tb, and only the DFT relaxation tells the two apart. There Tb is trivalent, with its 4f electrons held in the core, so their levels are left out of the gap.", "check_against_measurements": "This method missed its check: for six elements, differences between mean shifts were 0.32 V off, where 0.25 was allowed and predicting no change gives 0.44. That supports a large change's direction, and not its size. The other quantities are unchecked. No measured shift was compared for Na. No measured shift was compared for Tb.", "limits": "There is no silicon channel, gate metal or fixed charge, and the layer was put at the interface by hand. The potentials have no explicit long-range electrostatics. PET-MAD's energies favour large dipoles more than r²SCAN's do, so it probably exaggerates differences between layers. The slab's free faces can set its gap. The melt's height is fixed by an assumed volume for each oxide, which the added thickness mostly repeats.", "note": "This is one small glass. Its step scatters from glass to glass by 0.6 to 1.2 V, depending on the layer, so only the mean of many is a prediction. A state's shares are as our DFT code divides it among the atoms, and another division would give other shares.", "caution": "Some of these results are doubtful; see the notes after them.", "zero_of_the_shifts": "The blank only adds HfO₂ to HfO₂, which should shift nothing, yet its vacuum step lies 0.26 ± 0.05 V from that of the stack with no layer, for an unknown cause. So the zero of these shifts is unsure by about that much, and those from the blank were mostly more negative than the measured ones.", "threshold_shift_of_all_cells_V": {"mean": -1.317, "standard_error": 0.083, "cells": 126, "mean_from_the_stack_with_no_layer": -1.059}, "r2SCAN": {"vacuum_step_hafnia_less_silica_eV": -0.8, "slab_gap_eV": 3.951, "highest_filled_state_shares": {"Si": 0.05, "O": 0.94, "Hf": 0.0, "Tb": 0.0, "Na": 0.01}, "lowest_empty_state_shares": {"Si": 0.0, "O": 0.4, "Hf": 0.6, "Tb": 0.0, "Na": 0.0}, "threshold_shift_V": -0.994, "largest_force_left_eV_per_angstrom": 0.144, "dopants": {"Na": {"effective_coordination_number": 3.92, "oxygen_bond_angstrom": 2.369, "share_of_its_oxygens_on_Si": 0.58, "share_of_its_oxygens_on_Hf": 0.46}, "Tb": {"effective_coordination_number": 5.41, "oxygen_bond_angstrom": 2.255, "share_of_its_oxygens_on_Si": 0.25, "share_of_its_oxygens_on_Hf": 0.83}}, "Si_O_Si_bridges": 43, "oxygens_on_one_Si": 10, "O_O_bonds": 0}, "structure_from_the_learned_potentials": {"cell_angstrom": [10.5, 10.5, 28.0], "elements": "Si O O Si O O Si O O O O O O O O O O O Si Si O Si O O O O Si Si O O Si O O Si Si O Si O Si Si O O O O Si Si O O O O O O O Si Si O O O Si Si Si O O Si O O O Si O O O Si O O O O Hf O O O O Hf O O O O Hf O O O O O O Hf O Hf O O Hf O O O O Hf Hf Hf Hf Hf O Hf Hf Hf Hf O Hf Hf Hf O Hf O O O O Hf O Hf O O O O O O O O O O Hf O O Hf O Hf O O O O O O Tb Na Na O Na O Na Tb Na Na", "tags": "00100110100011011001000010011011101100100111100001101101110010010111010111121121111211222212122221221222112121112122112211122111221212221122211211111111111111", "positions_angstrom": [[9.808, 4.388, 5.825], [6.827, 3.411, 7.619], [9.775, 6.145, 11.62], [0.954, 9.727, 6.273], [6.502, 7.398, 5.277], [4.999, 6.837, 9.663], [2.994, 4.508, 9.032], [2.878, 5.903, 8.181], [8.568, 7.433, 9.61], [0.759, 0.532, 5.287], [5.803, 4.938, 5.829], [9.678, 7.114, 7.281], [7.951, 5.628, 17.198], [2.439, 9.877, 11.084], [9.866, 4.404, 7.44], [3.065, 8.359, 9.047], [9.614, 1.21, 11.445], [4.779, 7.23, 7.114], [6.358, 0.833, 6.261], [8.725, 10.439, 10.973], [8.28, 4.0, 5.431], [10.03, 7.358, 5.717], [0.396, 3.266, 5.332], [7.738, 0.859, 7.159], [6.131, 4.575, 9.998], [0.888, 8.255, 5.591], [6.811, 3.658, 6.023], [10.057, 7.146, 10.319], [1.797, 1.841, 11.202], [4.859, 0.7, 6.977], [0.016, 4.546, 8.908], [2.62, 7.32, 11.601], [4.371, 3.635, 13.499], [3.263, 0.778, 7.411], [5.832, 3.439, 8.907], [3.547, 4.833, 10.554], [3.914, 7.117, 8.457], [10.159, 9.804, 7.295], [5.981, 1.421, 11.218], [6.037, 6.415, 6.472], [4.265, 3.652, 8.438], [0.038, 3.538, 12.132], [6.071, 2.037, 9.698], [1.515, 3.832, 8.99], [5.036, 5.583, 10.713], [0.844, 1.93, 6.138], [7.196, 6.24, 7.631], [6.655, 10.052, 5.28], [10.175, 5.834, 5.151], [6.257, 2.211, 12.585], [0.323, 6.059, 9.341], [2.39, 1.992, 6.701], [0.609, 8.351, 10.198], [2.931, 0.835, 10.64], [7.415, 8.677, 5.674], [8.99, 9.022, 11.591], [9.367, 4.056, 9.962], [3.195, 0.94, 9.023], [9.21, 0.554, 7.806], [8.287, 7.394, 8.049], [0.409, 1.927, 12.139], [6.299, 2.237, 5.416], [8.869, 8.301, 5.03], [2.225, 8.356, 10.509], [10.222, 1.77, 7.337], [8.043, 4.4, 12.439], [7.047, 0.191, 11.127], [3.201, 4.261, 14.422], [7.6, 8.695, 7.316], [8.834, 0.146, 9.308], [2.43, 9.941, 6.941], [9.361, 4.495, 11.561], [6.302, 5.602, 19.323], [4.47, 5.67, 17.264], [4.991, 3.256, 17.985], [6.356, 9.127, 22.959], [6.299, 4.342, 13.473], [6.31, 0.527, 19.284], [2.858, 9.129, 22.961], [2.086, 8.558, 15.802], [6.574, 8.02, 18.474], [8.085, 1.291, 18.649], [1.664, 5.816, 17.091], [4.602, 6.724, 20.957], [3.294, 5.892, 14.421], [4.487, 8.191, 16.874], [4.6, 2.726, 22.533], [9.854, 6.688, 22.918], [1.104, 9.448, 21.148], [2.854, 3.875, 22.97], [9.915, 5.475, 19.34], [6.352, 1.433, 22.904], [2.845, 0.197, 19.244], [2.854, 0.064, 21.427], [1.096, 1.478, 20.948], [6.356, 0.064, 21.431], [4.6, 1.473, 20.947], [9.898, 7.821, 18.317], [9.855, 0.068, 21.434], [9.856, 9.131, 22.966], [1.745, 3.796, 13.999], [4.605, 9.446, 21.142], [8.104, 1.477, 20.952], [4.606, 7.98, 22.537], [1.229, 1.526, 18.775], [2.977, 4.153, 17.845], [1.102, 2.726, 22.538], [3.079, 6.874, 16.083], [6.349, 3.875, 22.96], [1.014, 6.756, 18.84], [8.184, 6.722, 18.767], [6.437, 4.286, 16.818], [8.107, 7.98, 22.538], [3.348, 3.588, 15.913], [6.352, 5.315, 21.437], [2.853, 5.315, 21.443], [4.862, 6.955, 18.789], [0.623, 1.223, 13.555], [1.105, 7.982, 22.543], [9.852, 1.436, 22.908], [6.406, 5.397, 15.063], [2.867, 2.7, 19.23], [3.362, 0.945, 14.594], [9.854, 5.318, 21.444], [8.108, 6.726, 20.956], [2.924, 9.612, 17.348], [1.106, 3.048, 17.458], [9.929, 0.694, 19.248], [8.105, 4.2, 21.151], [8.108, 9.449, 21.145], [2.669, 8.013, 18.592], [2.854, 6.687, 22.914], [8.121, 0.052, 17.172], [2.85, 1.433, 22.899], [1.103, 4.202, 21.156], [6.357, 6.684, 22.908], [5.225, 1.465, 14.333], [4.514, 0.389, 17.215], [4.6, 4.197, 21.146], [8.102, 2.729, 22.538], [9.852, 3.877, 22.97], [4.562, 1.551, 18.871], [2.826, 5.51, 19.375], [1.1, 6.729, 20.96], [6.284, 2.884, 15.284], [5.607, 5.844, 12.174], [1.373, 0.415, 17.062], [6.078, 10.296, 14.727], [1.647, 2.001, 15.288], [10.058, 9.507, 16.88], [2.166, 9.636, 13.483], [7.813, 2.992, 17.754], [7.584, 7.461, 12.319], [4.41, 0.964, 11.346], [1.822, 5.376, 12.228], [6.268, 9.592, 16.726], [9.732, 4.271, 17.352], [6.432, 10.014, 9.0]]}, "structure_after_r2SCAN": {"cell_angstrom": [10.5, 10.5, 28.0], "elements": "Si O O Si O O Si O O O O O O O O O O O Si Si O Si O O O O Si Si O O Si O O Si Si O Si O Si Si O O O O Si Si O O O O O O O Si Si O O O Si Si Si O O Si O O O Si O O O Si O O O O Hf O O O O Hf O O O O Hf O O O O O O Hf O Hf O O Hf O O O O Hf Hf Hf Hf Hf O Hf Hf Hf Hf O Hf Hf Hf O Hf O O O O Hf O Hf O O O O O O O O O O Hf O O Hf O Hf O O O O O O Tb Na Na O Na O Na Tb Na Na", "tags": "00100110100011011001000010011011101100100111100001101101110010010111010111121121111211222212122221221222112121112122112211122111221212221122211211111111111111", "positions_angstrom": [[9.808, 4.388, 5.825], [6.827, 3.411, 7.619], [9.876, 6.17, 11.592], [0.954, 9.727, 6.273], [6.502, 7.398, 5.277], [5.028, 6.91, 9.627], [3.03, 4.527, 9.049], [2.878, 5.903, 8.181], [8.605, 7.459, 9.604], [0.759, 0.532, 5.287], [5.803, 4.938, 5.829], [9.678, 7.114, 7.281], [8.506, 6.421, 16.933], [2.481, 9.907, 11.057], [9.866, 4.404, 7.44], [3.051, 8.376, 8.994], [9.773, 1.246, 11.521], [4.779, 7.23, 7.114], [6.358, 0.833, 6.261], [8.792, 10.539, 11.023], [8.28, 4.0, 5.431], [10.03, 7.358, 5.717], [0.396, 3.266, 5.332], [7.738, 0.859, 7.159], [6.171, 4.655, 9.942], [0.888, 8.255, 5.591], [6.811, 3.658, 6.023], [10.096, 7.162, 10.282], [1.921, 1.894, 11.16], [4.859, 0.7, 6.977], [0.067, 4.562, 8.878], [2.729, 7.326, 11.5], [4.541, 4.015, 13.473], [3.263, 0.778, 7.411], [5.842, 3.472, 8.914], [3.627, 4.884, 10.549], [3.914, 7.117, 8.457], [10.159, 9.804, 7.295], [6.019, 1.533, 11.314], [6.037, 6.415, 6.472], [4.265, 3.652, 8.438], [0.235, 3.639, 12.106], [6.082, 2.113, 9.767], [1.554, 3.846, 8.993], [5.111, 5.676, 10.68], [0.844, 1.93, 6.138], [7.196, 6.24, 7.631], [6.655, 10.052, 5.28], [10.175, 5.834, 5.151], [6.217, 2.394, 12.642], [0.355, 6.086, 9.292], [2.39, 1.992, 6.701], [0.632, 8.379, 10.206], [3.024, 0.846, 10.616], [7.415, 8.677, 5.674], [9.0, 9.108, 11.623], [9.458, 4.05, 9.952], [3.247, 0.945, 9.011], [9.21, 0.554, 7.806], [8.287, 7.394, 8.049], [0.569, 2.023, 12.121], [6.299, 2.237, 5.416], [8.869, 8.301, 5.03], [2.257, 8.386, 10.472], [10.222, 1.77, 7.337], [8.189, 4.337, 12.36], [7.15, 0.37, 11.22], [3.491, 4.828, 14.391], [7.6, 8.695, 7.316], [8.878, 0.228, 9.344], [2.43, 9.941, 6.941], [9.501, 4.53, 11.523], [6.913, 6.314, 19.094], [5.054, 6.374, 17.041], [5.572, 4.043, 17.832], [7.001, 9.909, 22.748], [6.516, 4.61, 13.407], [6.958, 1.273, 19.009], [3.503, 9.911, 22.75], [2.624, 9.212, 15.486], [7.184, 8.745, 18.364], [8.746, 2.082, 18.436], [2.197, 6.468, 16.944], [5.248, 7.506, 20.746], [3.775, 6.419, 14.427], [5.087, 8.949, 16.704], [5.246, 3.508, 22.322], [10.499, 7.47, 22.707], [1.75, 10.23, 20.937], [3.5, 4.656, 22.76], [10.508, 6.231, 19.133], [6.997, 2.215, 22.693], [3.555, 0.937, 18.939], [3.5, 0.846, 21.217], [1.742, 2.26, 20.737], [7.002, 0.846, 21.22], [5.246, 2.255, 20.737], [10.465, 8.555, 18.066], [10.501, 0.85, 21.223], [10.501, 9.913, 22.755], [1.965, 4.47, 14.073], [5.251, 10.228, 20.931], [8.75, 2.259, 20.741], [5.251, 8.762, 22.327], [1.833, 2.198, 18.621], [3.539, 4.871, 17.696], [1.747, 3.508, 22.327], [3.614, 7.594, 15.976], [6.994, 4.657, 22.75], [1.612, 7.554, 18.625], [8.812, 7.436, 18.554], [7.024, 5.014, 16.635], [8.752, 8.762, 22.328], [3.736, 4.061, 15.833], [6.998, 6.096, 21.226], [3.498, 6.097, 21.233], [5.472, 7.646, 18.586], [0.925, 1.5, 13.588], [1.75, 8.764, 22.332], [10.498, 2.217, 22.698], [6.952, 5.911, 14.767], [3.465, 3.436, 19.054], [3.591, 1.232, 14.902], [10.5, 6.1, 21.234], [8.753, 7.508, 20.745], [3.526, 10.483, 16.831], [1.57, 3.705, 17.358], [10.534, 1.417, 19.114], [8.75, 4.982, 20.94], [8.754, 10.231, 20.935], [3.101, 8.809, 18.115], [3.5, 7.469, 22.703], [8.828, 0.854, 16.96], [3.496, 2.215, 22.688], [1.749, 4.983, 20.945], [7.003, 7.466, 22.698], [5.477, 1.907, 14.622], [5.218, 1.291, 16.885], [5.245, 4.979, 20.935], [8.748, 3.51, 22.327], [10.497, 4.659, 22.759], [5.181, 2.312, 18.661], [3.515, 6.342, 19.165], [1.746, 7.511, 20.749], [6.644, 3.447, 15.23], [5.778, 6.037, 12.073], [1.806, 1.042, 16.953], [6.485, 10.812, 14.684], [1.878, 2.588, 15.242], [10.643, 10.106, 16.486], [2.462, 10.127, 13.44], [8.441, 3.766, 17.504], [7.624, 7.678, 12.694], [4.479, 0.95, 11.352], [1.841, 5.461, 12.087], [6.939, 10.327, 16.748], [10.393, 5.134, 17.02], [6.474, 10.086, 9.107]]}, "notes_on_the_results": {"known_limit": "Where our DFT code holds a lanthanide's 4f shell in the core, it uses pslibrary's PAW files with an added f projector. That projector was set by agreement with VASP, so a repeat in VASP isn't wholly independent. "}, "run_times": ["melt and quench of 2 cells with the learned potential PET-MAD, 64 runs (158 atoms): 2,491 to 6,196 s each on 4 vCPUs (AMD EPYC, Intel Xeon).", "r²SCAN relaxation in our DFT code, 127 runs (158 atoms): 100 to 1,220 s each on 16 vCPUs (AMD EPYC, Intel Xeon).", "HSE06 single point in our DFT code, 4 runs (158 atoms): 748 to 918 s each on 16 vCPUs (Intel Xeon)."]}